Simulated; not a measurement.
{"series": "Wet etching by HF, with 3 further water molecules: Rings of O and Si(OH)₂", "what_changes": "the ring's size", "about": "These values are gathered from the members' own records, and the series may have further members that aren't given here. A pair of members is compared in the methods that have both. The methods disagree on it if two put it in opposite orders, each by more than any stated margin, and it's otherwise too close to tell if one is within that margin. Signs are counted likewise. A percentage is null where the mean size is within the margin. Agreement between methods doesn't show that they're right.", "quantities": [{"quantity": "the free-energy barrier at 25 °C, in kJ/mol, as the largest rise from the separate reactants, their complex or an intermediate", "methods_and_checks": ["Each cluster is a free molecule, whose name gives the bond that breaks after a dash, or as atoms 1 and 2 of its SMILES, and one step's rate isn't a film's etch rate. The functionals' values are def2-TZVPD single points by PySCF 2.15.1, in SMD water unless another continuum is named, on B3LYP-D4's structures, which a learned potential proposed, and with B3LYP-D4's vibrations. Any CCSD(T) is Psi4 1.11's DLPNO, with MP2's correction to the basis limit and ωB97M-V's solvation. The separate reactants are the cluster alone, and the etchant with its waters, each at 1 mol/L but for water, which is pure. Every method's barrier is along the path whose top is the lowest found by ωB97M-V, though it may start from a minimum beside that path, and every method's highest free energy is on that same path, which needn't be the lowest by the other methods. These calculations missed their check against measurements. ωB97M-V's barriers are 13 kJ/mol (17%) off on average for molecules in water, and order 49 of 53 clearly different pairs rightly, but its differences are about as far off as the measured ones are large. Against films' etch rates it's 27 kJ/mol (30%) off for Si, Ge and their compounds, and 44 (54%) too low for metals' oxides. It orders only 24 of 35 clear pairs of films rightly, and wrongly makes nitride faster than silica in dilute HF, and Ge slower than Si in H₂O₂."], "members": [{"member": "Si(OH)₂–O in the ring Si(OH)₂O(Si(OH)₂O)", "note": "Associative.", "ωB97M-V": 25.2, "PBE0-D3(BJ)": 25.1, "r²SCAN-D4": 18.0, "LC-ωPBE-D3(BJ)": 28.2, "CCSD(T)": 33.1, "ωB97M-V in C-PCM": 30.8}, {"member": "Si(OH)₂–O in the ring Si(OH)₂O(Si(OH)₂O)₂", "note": "Associative.", "ωB97M-V": 45.8, "PBE0-D3(BJ)": 46.5, "r²SCAN-D4": 37.9, "LC-ωPBE-D3(BJ)": 50.1, "ωB97M-V in C-PCM": 55.6}, {"member": "Si(OH)₂–O in the ring Si(OH)₂O(Si(OH)₂O)₃", "note": "Associative.", "ωB97M-V": 53.1, "r²SCAN-D4": 51.2, "LC-ωPBE-D3(BJ)": 55.5, "ωB97M-V in C-PCM": 63.4}]}, {"quantity": "the path's highest free energy above the separate reactants at 25 °C, in kJ/mol", "methods_and_checks": ["Each cluster is a free molecule, whose name gives the bond that breaks after a dash, or as atoms 1 and 2 of its SMILES, and one step's rate isn't a film's etch rate. The functionals' values are def2-TZVPD single points by PySCF 2.15.1, in SMD water unless another continuum is named, on B3LYP-D4's structures, which a learned potential proposed, and with B3LYP-D4's vibrations. Any CCSD(T) is Psi4 1.11's DLPNO, with MP2's correction to the basis limit and ωB97M-V's solvation. The separate reactants are the cluster alone, and the etchant with its waters, each at 1 mol/L but for water, which is pure. Every method's barrier is along the path whose top is the lowest found by ωB97M-V, though it may start from a minimum beside that path, and every method's highest free energy is on that same path, which needn't be the lowest by the other methods. These calculations missed their check against measurements. ωB97M-V's barriers are 13 kJ/mol (17%) off on average for molecules in water, and order 49 of 53 clearly different pairs rightly, but its differences are about as far off as the measured ones are large. Against films' etch rates it's 27 kJ/mol (30%) off for Si, Ge and their compounds, and 44 (54%) too low for metals' oxides. It orders only 24 of 35 clear pairs of films rightly, and wrongly makes nitride faster than silica in dilute HF, and Ge slower than Si in H₂O₂."], "members": [{"member": "Si(OH)₂–O in the ring Si(OH)₂O(Si(OH)₂O)", "ωB97M-V": 25.2, "PBE0-D3(BJ)": 25.1, "r²SCAN-D4": 18.0, "LC-ωPBE-D3(BJ)": 28.2, "CCSD(T)": 33.1, "ωB97M-V in C-PCM": 30.8}, {"member": "Si(OH)₂–O in the ring Si(OH)₂O(Si(OH)₂O)₂", "ωB97M-V": 45.8, "PBE0-D3(BJ)": 46.5, "r²SCAN-D4": 37.9, "LC-ωPBE-D3(BJ)": 50.1, "ωB97M-V in C-PCM": 55.6}, {"member": "Si(OH)₂–O in the ring Si(OH)₂O(Si(OH)₂O)₃", "ωB97M-V": 53.1, "PBE0-D3(BJ)": 54.0, "r²SCAN-D4": 44.7, "LC-ωPBE-D3(BJ)": 55.5, "ωB97M-V in C-PCM": 63.4}], "agreement": {"margin": 4.0, "all methods": {"on_each_member's_sign": {"agree": 3, "disagree": 0}, "on_each_pair's_order": {"agree": 3, "disagree": 0}}, "PBE0-D3(BJ) against ωB97M-V": {"on_each_member's_sign": {"agree": 3, "disagree": 0}, "on_each_pair's_order": {"agree": 3, "disagree": 0}, "mean_difference": 0.5, "mean_absolute_difference_as_percent_of_the_mean_size": 1.4, "mean_absolute_difference_in_changes_between_members_as_percent_of_their_mean_size": 3.6}, "r²SCAN-D4 against ωB97M-V": {"on_each_member's_sign": {"agree": 3, "disagree": 0}, "on_each_pair's_order": {"agree": 3, "disagree": 0}, "mean_difference": -7.83, "mean_absolute_difference_as_percent_of_the_mean_size": 18.9, "mean_absolute_difference_in_changes_between_members_as_percent_of_their_mean_size": 4.3}, "LC-ωPBE-D3(BJ) against ωB97M-V": {"on_each_member's_sign": {"agree": 3, "disagree": 0}, "on_each_pair's_order": {"agree": 3, "disagree": 0}, "mean_difference": 3.23, "mean_absolute_difference_as_percent_of_the_mean_size": 7.8, "mean_absolute_difference_in_changes_between_members_as_percent_of_their_mean_size": 6.8}, "ωB97M-V in C-PCM against ωB97M-V": {"on_each_member's_sign": {"agree": 3, "disagree": 0}, "on_each_pair's_order": {"agree": 3, "disagree": 0}, "mean_difference": 8.57, "mean_absolute_difference_as_percent_of_the_mean_size": 20.7, "mean_absolute_difference_in_changes_between_members_as_percent_of_their_mean_size": 16.8}}}, {"quantity": "the free energy of the whole reaction with the neutral reagent, between separate molecules with no explicit water at 25 °C, in kJ/mol", "methods_and_checks": ["Each cluster is a free molecule, whose name gives the bond that breaks after a dash, or as atoms 1 and 2 of its SMILES, and one step's rate isn't a film's etch rate. The functionals' values are def2-TZVPD single points by PySCF 2.15.1, in SMD water unless another continuum is named, on B3LYP-D4's structures, which a learned potential proposed, and with B3LYP-D4's vibrations. Any CCSD(T) is Psi4 1.11's DLPNO, with MP2's correction to the basis limit and ωB97M-V's solvation. The separate reactants are the cluster alone, and the etchant with its waters, each at 1 mol/L but for water, which is pure.", "Against eight measured equilibria, ωB97M-V's net reactions are 28 kJ/mol (109%) too favourable for the four in which HF replaces a borate's OH, and 6 (47%) off on average for the rest.", "Against the NBS tables (Wagman et al., J. Phys. Chem. Ref. Data 11, Suppl. 2, 1982), ωB97M-V in SMD hydrates a lone HF 14 kJ/mol (43%) too weakly, and a water 4 kJ/mol (16%) too strongly, which by itself makes the side with HF too high."], "members": [{"member": "Si(OH)₂–O in the ring Si(OH)₂O(Si(OH)₂O)", "ωB97M-V": -111.8, "PBE0-D3(BJ)": -108.5, "r²SCAN-D4": -116.9, "LC-ωPBE-D3(BJ)": -107.9, "CCSD(T)": -114.0, "ωB97M-V in C-PCM": -112.1}, {"member": "Si(OH)₂–O in the ring Si(OH)₂O(Si(OH)₂O)₂", "ωB97M-V": -16.0, "PBE0-D3(BJ)": -17.2, "r²SCAN-D4": -23.5, "LC-ωPBE-D3(BJ)": -12.3, "CCSD(T)": -16.3, "ωB97M-V in C-PCM": -15.2}, {"member": "Si(OH)₂–O in the ring Si(OH)₂O(Si(OH)₂O)₃", "ωB97M-V": -14.3, "PBE0-D3(BJ)": -16.8, "r²SCAN-D4": -22.0, "LC-ωPBE-D3(BJ)": -10.8, "CCSD(T)": -14.7, "ωB97M-V in C-PCM": -13.0}], "agreement": {"margin": 4.0, "all methods": {"on_each_member's_sign": {"agree": 3, "disagree": 0}, "on_each_pair's_order": {"agree": 2, "disagree": 0, "too_close_to_tell": 1}}, "PBE0-D3(BJ) against ωB97M-V": {"on_each_member's_sign": {"agree": 3, "disagree": 0}, "on_each_pair's_order": {"agree": 2, "disagree": 0, "too_close_to_tell": 1}, "mean_difference": -0.133, "mean_absolute_difference_as_percent_of_the_mean_size": 4.9, "mean_absolute_difference_in_changes_between_members_as_percent_of_their_mean_size": 5.9}, "r²SCAN-D4 against ωB97M-V": {"on_each_member's_sign": {"agree": 3, "disagree": 0}, "on_each_pair's_order": {"agree": 2, "disagree": 0, "too_close_to_tell": 1}, "mean_difference": -6.77, "mean_absolute_difference_as_percent_of_the_mean_size": 14.3, "mean_absolute_difference_in_changes_between_members_as_percent_of_their_mean_size": 2.7}, "LC-ωPBE-D3(BJ) against ωB97M-V": {"on_each_member's_sign": {"agree": 3, "disagree": 0}, "on_each_pair's_order": {"agree": 2, "disagree": 0, "too_close_to_tell": 1}, "mean_difference": 3.7, "mean_absolute_difference_as_percent_of_the_mean_size": 7.8, "mean_absolute_difference_in_changes_between_members_as_percent_of_their_mean_size": 0.4}, "CCSD(T) against ωB97M-V": {"on_each_member's_sign": {"agree": 3, "disagree": 0}, "on_each_pair's_order": {"agree": 2, "disagree": 0, "too_close_to_tell": 1}, "mean_difference": -0.967, "mean_absolute_difference_as_percent_of_the_mean_size": 2.0, "mean_absolute_difference_in_changes_between_members_as_percent_of_their_mean_size": 1.9}, "ωB97M-V in C-PCM against ωB97M-V": {"on_each_member's_sign": {"agree": 3, "disagree": 0}, "on_each_pair's_order": {"agree": 2, "disagree": 0, "too_close_to_tell": 1}, "mean_difference": 0.6, "mean_absolute_difference_as_percent_of_the_mean_size": 1.7, "mean_absolute_difference_in_changes_between_members_as_percent_of_their_mean_size": 1.6}}}]}